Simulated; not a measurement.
{"material": "EuSi₂ on AlGaSb₂(001)", "family": "semiconductors under one contact", "design": {"semiconductor": "AlGaSb2", "face": "(001)", "contact": "EuSi2"}, "method": "Our DFT code. The contact is strained by up to 7% to fit the semiconductor's face, in up to eight orientations. For each, the learned potential PET-MAD searches where the two crystals end and how their outer atoms lie. Cells are ranked by its interface energy plus its energy for straining 1 nm of the contact. The lowest four, of those within 0.4 J/m² of the lowest, are relaxed in r²SCAN with PAW at 480 eV. Each alternates semiconductor and contact, with no vacuum and two interfaces, which are searched separately. Unless the face is polar, its barrier is the mean of the two. The electrostatic potential in the semiconductor's middle places the bulk's HSE06 band edges against r²SCAN's Fermi level, and the result is the mean over the cells. A cell's k-mesh is shifted to leave out the zone's centre and its other high-symmetry points, so that r²SCAN's narrow gap holds the Fermi level back less. VASP supplied the edges' small steps from the k-mesh to the true extrema, and the valence edge's rise by spin–orbit coupling.", "check_against_measurements": {"summary": "The calculated electron barriers were compared with 84 published values, for cleanly laid metals and a few silicides on 16 semiconductors, and their difference between two semiconductors under one contact was 0.42 eV off (root mean square), or 0.38 eV without two partly finished cases. Diamond, SiC, GaN and ZnO were then set aside, as their barriers had been 0.6 to 1.2 eV off in separate checks of changing the contact, and on the other eleven it was 0.30 eV off, against 0.58 eV for predicting none, with barriers that were 0.16 eV too low on average, and nearly 0.4 eV on ZnS, ZnTe and CdTe. The difference between two contacts on one III–V crystal was worse than predicting none, and so was that between two nitrides or other such compounds on Si or Ge. On Ge, counting a later comparison, six of the seven contacts that were calculated under 0.35 eV measure 0.49 to 0.60. The ordered alloys, InAs, GaSb, AlSb, AlP, BP, BAs, BeTe, CdSe, the polar faces of CdS, compound contacts on any of these but Si and Ge, hole barriers, interface energies and the effect of changing the face are unchecked.", "properties": {"electron barrier": {"bar": "missed, with an error in a change of 0.42 eV, against a bar of 0.40 and 1.50 for predicting no change, once two partly finished cases are counted", "least_change_taken_as_resolved": "0.45 eV"}}, "failed": {"a barrier's change between two contacts on one III–V crystal": "an error in a change of 0.22 eV, against a bar of 0.40 and 0.17 for predicting no change", "a barrier's change between two nitrides or other such compounds on Si or Ge": "an error in a change of 0.36 eV, against a bar of 0.40 and 0.26 for predicting no change"}}, "no_result": "1 of its 1 cells gave no result, as their electrons didn't reach self-consistency, their distances or energies were impossible, or their runs were lost.", "run_times": ["structure search with the learned potential PET-MAD (69 atoms): 501 s on 16 vCPUs (AMD EPYC).", "r²SCAN relaxation in our DFT code (69 atoms): 182 s on 16 vCPUs (AMD EPYC).", "a step, with no result: 3,436 s on 16 vCPUs (AMD EPYC)."]}